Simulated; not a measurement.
{"formula": "Cs2KCl3", "space_group": "P-3m1", "property": "refractive index and optical absorption", "method": {"name": "r²SCAN+rVV10 by independent particles, moved to HSE06's gap, without excitons, local fields, phonons or spin–orbit coupling", "program": "dft", "known_error": "In our tests on 54 crystals with direct gaps over 1.2 eV, it missed the refractive index measured below the gap by 3% on average, while Abbe numbers were about a quarter too high, and absorption near the edge was often only half the measured."}, "notes": ["The onsets rest on HSE06's gap, which is too narrow in such halides, and leave out excitons, which lower a real edge and so take back part of that error. In our tests on five, that gap lay from 1.5 eV under the measured edge of absorption to 0.3 above it.", "The remaining notes are on the crystal's structure and ground state.", "The gap of a halide in r²SCAN+rVV10 is typically 25 to 35% too narrow, by our tests."], "caution": "The crystal's structure or ground state is in some doubt; see the notes after the results.", "structure": {"cell": {"a": 4.689, "c": 11.783}, "sites": [["Cs", "2d", "1/3", "2/3", 0.3207], ["K", "1a", 0, 0, 0], ["Cl", "1b", 0, 0, 0.5], ["Cl", "2d", "1/3", "2/3", 0.8589]], "relaxed_in": "r²SCAN+rVV10", "starting_structure": "a calculated one from the Open Quantum Materials Database"}, "values": {"refractive_index_at_long_wavelengths": 1.57, "electronic_permittivity": 2.48, "refractive_index_at_589_nm": 1.59, "birefringence_at_long_wavelengths": 0.003, "birefringence_at_589_nm": 0.003, "abbe_number": 49, "onset_of_direct_absorption_at_1_per_μm_eV": 6.33, "onset_above_band_gap_eV": 0.04, "onset_of_direct_absorption_at_10_per_μm_eV": 6.8, "direct_absorption_at_589_nm_per_μm": 0, "efficiency_of_an_ideal_solar_cell_0.5_μm_thick_by_direct_absorption_percent": 0.0}, "ground_state": {"method": "r²SCAN+rVV10", "program": "dft", "energy_above_hull_meV_per_atom": 37, "magnetic_order": "none"}, "notes_on_the_results": {"notes": ["Every transition is moved up by 0.82 eV, which makes the least direct gap 6.29 eV, as in HSE06. That is also its band gap.", "The transition across r²SCAN+rVV10's least direct gap, at Γ, is allowed: its Kane energy 2|p|²/m is 2.06 eV, as a mean over polarisations (0.00 across c and 6.2 along c). Another strong transition lies only 0.04 eV higher, and isn't counted.", "The polarisations' onsets lie close together: their spread, from where one reaches 1 per μm to where all do, is 0.05 eV.", "Up to 13 eV, the mean ε₂, smoothed by 0.1 eV, has peaks of 2.6 at 9.0 eV, 3.1 at 10.6 eV and 2.6 at 11.8 eV.", "The remaining notes are on the crystal's structure and ground state.", "Learned potentials relaxed some other structures of this formula and put them higher, and DFT didn't calculate them, so one may still be lower."]}, "run_times": {"this_property": ["HSE06 single point with band energies (6 atoms, 36 k-points, bands at 6 k-points): 16 s on 16 vCPUs (Intel Xeon).", "r²SCAN+rVV10 single point with independent-particle optics (6 atoms, 72 k-points, 63 bands, k·p interpolation between the k-points): 12 s on 4 vCPUs (AMD EPYC).", "r²SCAN+rVV10 single point with independent-particle optics (6 atoms, 72 k-points, 1 k-point for the optics, 21 empty bands): 12 s on 4 vCPUs (Intel Xeon).", "Together these used 5.9 vCPU-minutes."]}}